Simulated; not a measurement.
{"formula": "K3Re2NCl10", "space_group": "I4/mmm", "property": "a calculation that gave no result", "of": {"calculation": "magnetocrystalline anisotropy", "settings": {"functional": "r2SCAN", "self-consistent": false}}, "method": {"name": "magnetocrystalline anisotropy, for the crystal as relaxed in r²SCAN+rVV10", "program": "dft"}, "notes": ["The remaining notes are on the crystal's structure and ground state.", "Without a U, the gap in r²SCAN+rVV10 of a compound with moments on an open d shell can be several times too narrow.", "With spin–orbit coupling a gap in r²SCAN+rVV10 is usually too narrow, so it needn't be nearer the real one than the gap without.", "The magnetic orders were compared without spin–orbit coupling, which is strong on Re, and can change which is lowest.", "r²SCAN+rVV10 can choose the wrong magnetic order, or give one to a crystal that really has none."], "caution": "The crystal's structure or ground state is in some doubt; see the notes after the results.", "structure": {"cell": {"a": 6.912, "c": 17.307}, "sites": [["K", "2a", 0, 0, 0], ["K", "4d", 0, 0.5, 0.25], ["Re", "4e", 0, 0, 0.3964], ["N", "2b", 0, 0, 0.5], ["Cl", "4e", 0, 0, 0.2546], ["Cl", "16m", 0.2402, 0.2402, 0.3872]], "relaxed_in": "r²SCAN+rVV10", "starting_structure": "a calculated one, made by putting other elements into a structure from the Materials Project or the Crystallography Open Database and relaxing it with the learned potential PET-OMat"}, "ground_state": {"method": "r²SCAN+rVV10", "program": "dft", "energy_above_hull_meV_per_atom": 2, "magnetic_order": "antiferromagnetic"}, "notes_on_the_results": {"notes": ["The anisotropy is not settled, since the spins' response to spin–orbit coupling could not be solved in second variation. Self-consistent runs, which don't need that response, weren't made.", "The remaining notes are on the crystal's structure and ground state.", "The ground state's band edges weren't searched for again with spin–orbit coupling, so its gap with that may be too wide."]}, "run_times": {"this_calculation": ["r²SCAN single point with force-theorem magnetic anisotropy, stopped by an error (32 atoms, 3×3×3 k-mesh, spin-polarised): 2.1 min on 16 vCPUs (Intel Xeon).", "r²SCAN single point (32 atoms, 3×3×3 k-mesh, spin-polarised): 37 s on 16 vCPUs (Intel Xeon).", "pymatgen, Ewald sums of magnetic dipoles: 1 s on 4 vCPUs (AMD EPYC).", "Together these used 44 vCPU-minutes."]}}